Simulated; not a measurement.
{"formula": "CrVO4", "space_group": "Imma", "property": "band gap", "method": {"name": "HSE06, without phonons or spin–orbit coupling", "program": "dft", "known_error": "In our tests on 44 magnetic insulators of 3d metals, HSE06 missed the measured gap, mostly an edge of absorption, by 0.7 eV on average, and was usually too wide."}, "notes": ["Whether the gap is direct is judged in the zone of the magnetic cell, which is twice as large as the crystal's primitive cell and folds its bands.", "The remaining notes are on the crystal's structure and ground state.", "r²SCAN+U can choose the wrong magnetic order, or give one to a crystal that really has none."], "caution": "The crystal's structure or ground state is in some doubt; see the notes after the results.", "values": {"band_gap_eV": 2.15, "gap_type": "indirect", "least_direct_gap_eV": 2.44, "sizes_of_the_largest_moments_within_atomic_spheres_μB": {"Cr": 2.41}}, "measured": ["Measured on CrVO4 (phase II): band gap 2.6 eV.", "Measured on CrVO4 (Cmcm): optical gap 2.62 eV (from a Tauc plot for direct transitions, at room temperature, by optical absorption, on a pressed polycrystalline pellet).", "Measured on VCrO4 (Cmcm): ordered moment 2.1 μB (powder, for Cr, 4.2 K, low-resolution neutron diffraction).", "Measured on CrVO4 (Cmcm): ordered moment 2.1 μB (for Cr, 4.2 K).", "Measured on CrVO4 (CrVO4 type, Cmcm): ordered moment 2.1 μB (for Cr, neutron diffraction)."], "structure": {"cell": {"a": 6.103, "b": 5.983, "c": 6.648}, "sites": [["Cr", "4a", 0, 0, 0], ["V", "4e", 0, 0.25, 0.4523], ["O", "8h", 0, 0.0253, 0.299], ["O", "8i", 0.2088, 0.25, 0.9813]], "relaxed_in": "r²SCAN+U (U = 1 eV on Cr and 1 eV on V)", "starting_structure": "a calculated one from the Materials Project"}, "ground_state": {"method": "r²SCAN+U", "program": "dft", "energy_above_hull_meV_per_atom": 41, "band_gap_eV": 1.06, "magnetic_order": "antiferromagnetic"}, "notes_on_the_results": {"notes": ["The remaining notes are on the crystal's structure and ground state.", "The crystal's relaxation moved far from the starting structure.", "The crystal lies 41 meV per atom above another structure of this formula, a measured one (COD 1537316) in space group Cmcm."]}, "run_times": {"this_property": ["HSE06 single point with band energies (24 atoms, 36 k-points, bands at 7 k-points, spin-polarised): 2.1 min on 16 vCPUs (Intel Xeon)."]}}